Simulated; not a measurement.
{"formula": "SrPd2Bi3", "space_group": "C2/m", "property": "plasma frequency and Fermi velocity", "method": {"name": "r²SCAN+rVV10", "program": "The DFT code and BoltzTraP2 26.3.1", "known_error": "In our tests on 28 metals, its plasma frequencies missed the measured ones by 13% in the median and were mostly too high, most of all in the magnets Fe and FeSn, at 1.7 and 2.6 times the measured."}, "notes": ["BoltzTraP2 interpolated the bands from 1411 irreducible k-points. The sums over the Fermi surface are at 300 K, without spin–orbit coupling. The plasma frequency is Drude's, unscreened. All electrons are taken to have one mean free path λ, which isn't calculated. Correlations that make electrons heavier are left out."], "values": {"plasma_frequency_eV": 3.24, "rms_fermi_velocity_1e5_m_per_s": 5.04, "resistivity_times_mean_free_path_1e-16_ohm_m2": 25.7, "lowest_plasma_frequency_eV": 2.22, "highest_plasma_frequency_eV": 3.74, "resistivity_times_mean_free_path_along_best_axis_1e-16_ohm_m2": 20.2, "resistivity_times_mean_free_path_along_worst_axis_1e-16_ohm_m2": 45.5}, "structure": {"cell": {"a": 17.099, "b": 4.367, "c": 9.051, "beta": 111.86}, "sites": [["Sr", "4i", 0.1208, 0, 0.1251], ["Pd", "4i", 0.191, 0, 0.6487], ["Pd", "4i", 0.4885, 0, 0.1472], ["Bi", "4i", 0.0326, 0, 0.682], ["Bi", "4i", 0.3184, 0, 0.1451], ["Bi", "4i", 0.3371, 0, 0.5589]], "relaxed_in": "r²SCAN+rVV10", "starting_structure": "a calculated one from the Alexandria database"}, "ground_state": {"method": "r²SCAN+rVV10", "program": "dft", "energy_above_hull_meV_per_atom": 128, "magnetic_order": "none"}, "notes_on_the_results": {"notes": ["The plasma frequency is 3.74 eV along b, 3.54 along a and 2.22 normal to the ab plane, with a root mean square of 3.24. On their own k-mesh, these sums have 0.41 states per eV and atom at the Fermi level.", "The resistivity times λ is 20.2 × 10⁻¹⁶ Ω m² along b, 22.2 along a and 45.5 normal to the ab plane, with a harmonic mean of 25.7."]}, "run_times": {"this_property": ["r²SCAN+rVV10 single point with band energies, 8 runs (12 atoms, 160 k-points): from 15 s (bands at 69 k-points) to 84 s (bands at 320 k-points) on 16 vCPUs, summing to 5.6 min.", "BoltzTraP2, band interpolation and Boltzmann transport, 4 runs (12 atoms, 7 bands): from 4 s (69 irreducible k-points) to 17 s (1,411 irreducible k-points) on 4 vCPUs (AMD EPYC), summing to 32 s.", "Together these used 91 vCPU-minutes."]}}